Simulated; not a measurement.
{"formula": "Sr21In8Pb7", "space_group": "Fm-3m", "property": "surface energy and work function", "of": {"face": "(1 0 0)", "terminations": ["half a plane of Sr, with 4 Sr at 0.53 Å and 4 In at 1.08 Å beneath it as cut", "half a plane of Sr, with Sr5Pb5 at 2.25 Å beneath it as cut"]}, "method": {"name": "r²SCAN on a slab", "program": "dft", "known_error": "In our r²SCAN tests on four faces of Fe and Ni, work functions were 0.25 to 1.0 eV too low, and Fe's mean surface energy matched measurement; other magnets' are untested."}, "notes": ["The slab was started in the crystal's magnetic order, and no other was tried at the face.", "The surface stress is rough: in our test on one face of a metal, it went from 0.8 to 1.9 N/m with the mesh and the thickness.", "The cut leaves half of one plane on each side, and a face that ends in a whole plane can have very different values.", "The slab's two sides differ, so its energy and stress are their means, and any pair of numbers is in the order of the terminations.", "The slab is bare and stoichiometric. A learned potential (PET-OMat) chose its cut and starting positions, from which r²SCAN relaxed it, with its middle held. A reconstruction may have been missed, and no other thickness was tried.", "The values leave out spin–orbit coupling."], "caution": "The crystal's structure or ground state is in some doubt; see the notes after the results.", "structure": {"cell": {"a": 17.562}, "sites": [["Sr", "4a", 0, 0, 0], ["Sr", "32f", 0.1282, 0.1282, 0.1282], ["Sr", "48i", 0.5, 0.1581, 0.1581], ["In", "32f", 0.3105, 0.3105, 0.3105], ["Pb", "4b", 0.5, 0.5, 0.5], ["Pb", "24e", 0.2124, 0, 0]], "relaxed_in": "r²SCAN", "starting_structure": "a calculated one from the Materials Project", "slab": {"atoms": 72, "thickness_A": 17.6, "surface_cell": {"a": 12.42, "b": 12.42, "gamma": 90.0}}}, "values": {"mean_surface_energy_J_per_m2": 0.66, "work_function_eV": [2.75, 2.42], "mean_tensile_surface_stress_averaged_over_directions_N_per_m": 0.2, "outer_atoms_move_out_from_slab_middle_A": [{"Sr": -0.22}, {"Sr": -0.28}]}, "ground_state": {"method": "r²SCAN", "program": "dft", "energy_above_hull_meV_per_atom": 6, "magnetic_order": "ferromagnetic"}, "notes_on_the_results": {"notes": ["The cut breaks 13.6 Sr–Sr (3.90 to 4.41 Å), 9.7 Sr–Pb (3.51 to 3.93 Å) and 6.5 Sr–In (3.42 to 3.55 Å) bonds per nm², for the two new faces together.", "Another cut of this face gives 0.59 J/m², as the mean of its two sides.", "Another cut of this face gives 0.66 J/m².", "The remaining notes are on the crystal's structure and ground state.", "DFT often gives a metal weak moments that the real one lacks, so this one's may not be real.", "The ground state's Fermi level lies less than 0.1 eV below a gap of about 0.7 eV, with 2 holes between them for every 36 atoms.", "The moments vanish in a run with spin–orbit coupling, so the magnetic order that is given may exist only without it."]}, "run_times": {"this_property": ["The learned potential PET-OMat, first guess at the structure, which DFT may not use (36 atoms): 10 s on 4 vCPUs (AMD EPYC).", "The learned potential PET-OMat, screening and relaxations of candidate slabs, 4 runs: from 52 s (at most 96 atoms, 1 face) to 2.0 min (at most 122 atoms, 3 faces) on 16 vCPUs, summing to 5.9 min.", "r²SCAN relaxation in a fixed cell, 6 runs (72 atoms, 9 k-points, spin-polarised, cell with vacuum): from 3.2 min (5 steps) to 23 min (7 steps) on 16 vCPUs, summing to 59 min.", "r²SCAN single point, 12 runs (spin-polarised): from 2.7 min (72 atoms, 25 k-points, cell with vacuum) to 15 min (36 atoms, 200 k-points) on 16 vCPUs, summing to 90 min.", "Together these used 41 vCPU-hours.", "These runs were for 6 cuts of its faces together."]}}